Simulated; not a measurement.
{"formula": "AgTlAt2", "space_group": "I4/mcm", "property": "refractive index and optical absorption", "method": {"name": "r²SCAN with spin–orbit coupling, by independent particles, with the shift that would give HSE06's gap without the coupling, and without excitons, local fields or phonons", "program": "dft", "known_error": "In our tests it missed 15 measured gaps of compounds of Tl, Pb or Bi by 0.4 eV on average, mostly too low, and eight refractive indices were 4% too high."}, "notes": ["Each transition is smeared by 0.1 eV, which limits how well an onset is placed.", "In our tests on five halides of Tl or Pb, HSE06's gap with the coupling was 0.4 to 1.0 eV narrower than the measured one.", "The remaining notes are on the crystal's structure and ground state.", "Nearly all the compounds of At from which the hull is built are copies of like elements' compounds, so a missing competing phase is likelier than usual.", "Spin–orbit coupling, left out unless a result names it, is strong in At. In our r²SCAN tests it raised four astatides' formation energies by 0.2 eV per At atom, lowered KAtF₄'s by as much, and narrowed the astatides' gaps by up to 0.9 eV.", "The ground state's two gaps alone don't show whether spin–orbit coupling has inverted the bands.", "The gap in r²SCAN+rVV10 is typically 20 to 30% too narrow, by our tests.", "With spin–orbit coupling a gap in r²SCAN+rVV10 is usually too narrow, unless the bands are inverted, so it needn't be nearer the real one than the gap without."], "caution": "Some of these results are doubtful; see the notes after them.", "structure": {"cell": {"a": 8.449, "c": 7.834}, "sites": [["Ag", "4b", 0, 0.5, 0.25], ["Tl", "4a", 0, 0, 0.25], ["At", "8h", 0.1846, 0.6846, 0]], "relaxed_in": "r²SCAN+rVV10", "starting_structure": "a guess, made by putting other elements into another crystal's structure, with its cell estimated from like compounds, by learned potentials and a fit to DFT's volumes"}, "values": {"refractive_index_at_long_wavelengths": 2.98, "electronic_permittivity": 8.91, "refractive_index_at_589_nm": 3.52, "refractive_index_at_589_nm_by_polarisation": {"across c": 3.48, "along c": 3.59}, "birefringence_at_long_wavelengths": 0.038, "birefringence_at_589_nm": 0.112, "abbe_number": null, "onset_of_direct_absorption_at_1_per_μm_eV": 1.18, "onset_above_band_gap_eV": 0.12, "onset_of_direct_absorption_at_10_per_μm_eV": 2.01, "direct_absorption_at_589_nm_per_μm": 11, "efficiency_of_an_ideal_solar_cell_0.5_μm_thick_by_direct_absorption_percent": 28.9}, "ground_state": {"method": "r²SCAN+rVV10", "program": "dft", "energy_above_hull_meV_per_atom": 6, "magnetic_order": "none"}, "notes_on_the_results": {"notes": ["Every transition is moved up by 0.15 eV, which without the coupling would make the least direct gap 1.59 eV, as in HSE06. The coupling narrows r²SCAN's least direct gap by 0.53 eV, to 0.91 eV, which the shift makes 1.06 eV. It narrows r²SCAN's band gap by 0.53 eV, and the same change turns the 1.59 eV in HSE06 into 1.06 eV.", "The polarisations' onsets lie close together: their spread, from where one reaches 1 per μm to where all do, is 0.06 eV.", "Up to 8 eV, the mean ε₂, smoothed by 0.1 eV, has a peak of 10 at 2.9 eV.", "Light of 589 nm lies above the direct gap, so the index there is the real part of a complex one, which we haven't tested and which can change fast with the wavelength. The mean index rises by 0.1925 from 656 to 486 nm, for an Abbe number of 13.1, which doesn't count, since the crystal absorbs at or near those wavelengths.", "Sunlight (AM1.5G) offers 45.3 mA/cm² above the band gap of 1.06 eV, of which a film 500 nm thick on a mirror, with no reflection at its front, absorbs 41.0. With only the radiative loss of a perfect absorber with that gap, a film's efficiency would be 28.9%.", "Without the coupling, by the same functional and shift, absorption would reach 1 per μm at 1.99 eV, which is 0.40 eV above its band gap of 1.59 eV; the spread between polarisations would be 0.29 eV; at 589 nm the absorption would be 1.3 per μm and the index 3.10; a film's efficiency would be 17.9%."]}, "run_times": {"this_property": ["r²SCAN single point, 2 runs (8 atoms): 9 s (32 k-points) and 32 s (192 k-points) on 4 vCPUs (Intel Xeon).", "r²SCAN single point with band energies, 2 runs (8 atoms, 32 k-points): 6 s (bands at 3 k-points) and 32 s (bands at 36 k-points) on 4 vCPUs.", "HSE06 single point with band energies (8 atoms, 4×4×4 k-mesh, bands at 1 k-point): 45 s on 16 vCPUs (Intel Xeon).", "r²SCAN+SOC single point with band energies (8 atoms, 32 k-points, with a search for the band edges over many further k-points): 3.1 min on 16 vCPUs (Intel Xeon).", "r²SCAN+SOC single point with independent-particle optics (8 atoms, 192 k-points, 5,184-point k-mesh for the optics, 98 empty bands): 41 min on 32 vCPUs (Intel Xeon).", "r²SCAN single point with independent-particle optics (8 atoms, 192 k-points, 5,184-point k-mesh for the optics, 49 empty bands): 6.6 min on 16 vCPUs (Intel Xeon).", "r²SCAN single point with independent-particle optics (8 atoms, 4×4×4 k-mesh, 49 empty bands, k·p interpolation between the k-points): 2.9 min on 4 vCPUs (Intel Xeon).", "Together these used 25 vCPU-hours."]}}